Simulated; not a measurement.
{"material": "amorphous Al₀.₆Be₀.₄O₁.₃ on 4H-SiC", "family": "amorphous insulators on GaN and silicon carbide", "design": {"channel": "4H-SiC", "host": "Al", "guest": "Be", "share": 0.4, "nitrogen": 0}, "what": "one cell of amorphous Al₀.₆Be₀.₄O₁.₃", "formula": "Al34Be23O74", "method": "Quenched from the melt with the learned potential PET-MAD, which also gave the vibrations, and relaxed with its cell in r²SCAN (our DFT code). The gap with vibrations is from one snapshot, so its difference from the gap at rest is noisy. A gap is at Γ. It passes over one filled level for every 20 anions, and up to as many empty ones that are spread over fewer than ten atoms. The optical permittivity is from r²SCAN in VASP.", "check_against_measurements": {"summary": "Barriers for holes were compared with 18 photoemission values from three groups, mostly of simple oxides on GaN. A change of insulator within one group's values was 0.63 eV off, against 1.03 eV for predicting no change, but among the metal oxides alone it was hardly better than predicting no change. Barriers for electrons failed the same check (1.6 eV off, no better than no change), and oxynitrides, the interface's own dipole and the other properties are unchecked.", "properties": {"barrier for holes": {"bar": "missed, with an error in a change of 0.63 eV, where 0.5 was allowed and predicting no change gives 1.03", "least_change_taken_as_resolved": "0.65 eV"}}, "failed": {"barrier for electrons": "an error in a change of 1.63 eV, against a bar of 0.50 and 1.60 for predicting no change"}}, "known_limit": "Against 12 measured cases on GaN and SiC, ten of this method's conduction edges were within about 0.8 eV, as often high as low. MgO's was about 3 eV too low, and that of an oxide of Al and Ti 1.5 eV too high. So a change in the barrier for electrons between insulators was no better than predicting none.", "caveats": ["By our own rule, a cell is partly crystallised if its cations' strongest Bragg peak is over half a perfect crystal's. Glassy ones have 0.15 to 0.4 of it, and some lie between.", "The hybrid's gaps of these glasses can miss those of real films by about 2 eV either way. Silica's is 9.9 eV against a measured 8.9 (Afanas'ev and Stesmans, 2000), and MgO's barriers on GaN are 2.3 eV for holes and 0.1 for electrons, against a measured 1.2 and 2.8 (Supardan and colleagues, 2019)."], "quench_ps": 14.7, "partly_crystallised": false, "density_g_cm3": 2.524, "optical_permittivity_zz": 2.494, "gap_ev": {"r2scan": 4.648, "hse06": 5.786, "dielectric_dependent_pbe0": 8.049, "dielectric_dependent_pbe0_with_vibrations": 7.869}, "cations": {"Al": {"anions_around": 4.235, "median_bond_angstrom": 1.78}, "Be": {"anions_around": 3.348, "median_bond_angstrom": 1.579}}, "largest_force_left_ev_angstrom": 0.038, "structure_from_learned_potential": {"lattice_angstrom": [[11.536, 0.0, 0.0], [0.0, 11.536, 0.0], [0.0, 0.0, 11.536]], "sites_fractional": [["O", 0.3745, 0.4347, 0.7405], ["O", 0.9957, 0.01, 0.3794], ["O", 0.608, 0.8151, 0.5237], ["Al", 0.3729, 0.3929, 0.2449], ["Al", 0.2852, 0.4752, 0.8641], ["Be", 0.4792, 0.6287, 0.9137], ["O", 0.9217, 0.4825, 0.3862], ["O", 0.0365, 0.8556, 0.6607], ["Al", 0.0482, 0.4487, 0.3115], ["O", 0.4361, 0.7413, 0.1471], ["Al", 0.9519, 0.8622, 0.3624], ["Be", 0.529, 0.1311, 0.8383], ["O", 0.1367, 0.437, 0.4357], ["Al", 0.7797, 0.5154, 0.4308], ["Be", 0.9519, 0.5969, 0.1512], ["O", 0.7814, 0.7845, 0.8648], ["Be", 0.7361, 0.9928, 0.3768], ["Be", 0.5084, 0.5238, 0.4472], ["O", 0.9975, 0.7472, 0.4394], ["Al", 0.5808, 0.328, 0.3909], ["Al", 0.489, 0.7284, 0.5753], ["Al", 0.3971, 0.2727, 0.0162], ["O", 0.6711, 0.7693, 0.1567], ["Be", 0.3497, 0.7278, 0.3948], ["O", 0.8292, 0.5447, 0.169], ["O", 0.4792, 0.0122, 0.5642], ["Al", 0.001, 0.2466, 0.1077], ["O", 0.5954, 0.2188, 0.4933], ["O", 0.4565, 0.6413, 0.3821], ["O", 0.8302, 0.5045, 0.5739], ["O", 0.3705, 0.254, 0.5857], ["O", 0.9056, 0.1172, 0.935], ["O", 0.0478, 0.5959, 0.6211], ["O", 0.5737, 0.175, 0.7199], ["O", 0.1366, 0.1914, 0.4444], ["Be", 0.5444, 0.7887, 0.0738], ["O", 0.7233, 0.6069, 0.7406], ["Al", 0.3638, 0.916, 0.6002], ["Be", 0.8311, 0.8813, 0.9419], ["Al", 0.5178, 0.4824, 0.716], ["O", 0.1347, 0.4914, 0.8187], ["O", 0.3642, 0.7936, 0.5072], ["Al", 0.6815, 0.9272, 0.1463], ["Al", 0.6599, 0.2679, 0.9807], ["O", 0.5867, 0.5431, 0.2014], ["O", 0.1029, 0.967, 0.0667], ["O", 0.3206, 0.9466, 0.1425], ["O", 0.1128, 0.1744, 0.0249], ["O", 0.7139, 0.1606, 0.0746], ["Al", 0.2616, 0.7383, 0.9397], ["O", 0.4491, 0.8189, 0.7011], ["Be", 0.6814, 0.1672, 0.2054], ["O", 0.2862, 0.2775, 0.2459], ["O", 0.9893, 0.863, 0.2145], ["Al", 0.8885, 0.2663, 0.8975], ["Be", 0.0806, 0.6088, 0.7657], ["O", 0.7929, 0.9512, 0.0467], ["O", 0.5212, 0.2306, 0.9321], ["Be", 0.7988, 0.46, 0.0528], ["O", 0.9245, 0.1186, 0.1582], ["O", 0.9838, 0.2919, 0.7821], ["Al", 0.9827, 0.7334, 0.5863], ["O", 0.2952, 0.3617, 0.9566], ["O", 0.6816, 0.3941, 0.0581], ["Al", 0.4166, 0.9851, 0.0203], ["O", 0.0111, 0.0991, 0.6027], ["O", 0.1612, 0.7284, 0.8269], ["O", 0.8002, 0.8749, 0.3776], ["Al", 0.4744, 0.8572, 0.8464], ["Al", 0.1039, 0.9954, 0.6694], ["O", 0.9585, 0.6813, 0.7975], ["O", 0.7442, 0.6534, 0.373], ["Al", 0.0218, 0.0171, 0.2189], ["Be", 0.6845, 0.5622, 0.8606], ["O", 0.6443, 0.4011, 0.6867], ["Be", 0.7972, 0.7186, 0.7368], ["O", 0.5366, 0.7478, 0.9369], ["Be", 0.6834, 0.2698, 0.7242], ["Be", 0.8289, 0.0854, 0.053], ["O", 0.3448, 0.6105, 0.9181], ["Al", 0.8748, 0.6712, 0.9257], ["Al", 0.9333, 0.2261, 0.6485], ["Al", 0.9811, 0.4852, 0.5352], ["O", 0.4491, 0.4098, 0.3773], ["O", 0.1819, 0.734, 0.075], ["O", 0.789, 0.5484, 0.9447], ["O", 0.1547, 0.0879, 0.2397], ["Be", 0.0979, 0.3707, 0.7673], ["O", 0.0512, 0.3136, 0.2383], ["O", 0.3431, 0.8665, 0.929], ["O", 0.9919, 0.3348, 0.562], ["Al", 0.0459, 0.8271, 0.8118], ["Al", 0.1648, 0.2234, 0.3], ["O", 0.0994, 0.9905, 0.8201], ["Al", 0.7115, 0.6346, 0.2174], ["Be", 0.7365, 0.4984, 0.6655], ["O", 0.5524, 0.5354, 0.8576], ["O", 0.6417, 0.4603, 0.4356], ["O", 0.2398, 0.9897, 0.6153], ["Be", 0.0469, 0.0939, 0.4696], ["O", 0.1852, 0.3258, 0.6753], ["Be", 0.7041, 0.1543, 0.5446], ["O", 0.4665, 0.3556, 0.1295], ["O", 0.9683, 0.8692, 0.9394], ["O", 0.7442, 0.2757, 0.8531], ["O", 0.4963, 0.0066, 0.873], ["O", 0.2689, 0.7498, 0.2895], ["O", 0.7019, 0.0273, 0.5014], ["O", 0.6396, 0.2845, 0.2589], ["O", 0.5039, 0.5777, 0.5904], ["Al", 0.2068, 0.64, 0.1983], ["Al", 0.456, 0.6167, 0.2302], ["Al", 0.0415, 0.8185, 0.0744], ["O", 0.3478, 0.1256, 0.0337], ["Al", 0.2235, 0.0673, 0.1057], ["O", 0.9134, 0.3455, 0.0272], ["O", 0.5452, 0.929, 0.082], ["Be", 0.3193, 0.3332, 0.6722], ["O", 0.7842, 0.2136, 0.6332], ["O", 0.3224, 0.5364, 0.2079], ["O", 0.0713, 0.5667, 0.2155], ["O", 0.6919, 0.0365, 0.259], ["O", 0.9567, 0.6866, 0.0545], ["Al", 0.7478, 0.7703, 0.4758], ["Al", 0.0454, 0.0531, 0.9475], ["O", 0.8281, 0.7538, 0.6056], ["Be", 0.5964, 0.9526, 0.535], ["Al", 0.4881, 0.1671, 0.5919], ["Be", 0.5954, 0.3978, 0.1597], ["Al", 0.1433, 0.3158, 0.5305], ["Be", 0.3348, 0.8253, 0.1889]]}, "structure_after_r2scan": {"lattice_angstrom": [[11.514, 0.223, -0.36], [0.223, 11.286, -0.114], [-0.36, -0.114, 11.707]], "sites_fractional": [["O", 0.3749, 0.4351, 0.7416], ["O", 0.9989, 0.0096, 0.3756], ["O", 0.6068, 0.816, 0.52], ["Al", 0.3732, 0.3889, 0.242], ["Al", 0.2853, 0.4761, 0.8612], ["Be", 0.4832, 0.6264, 0.9135], ["O", 0.9259, 0.4843, 0.3936], ["O", 0.0359, 0.8538, 0.6639], ["Al", 0.0529, 0.4541, 0.323], ["O", 0.4399, 0.7421, 0.1462], ["Al", 0.9543, 0.8606, 0.3576], ["Be", 0.5207, 0.1329, 0.8319], ["O", 0.1404, 0.4271, 0.4509], ["Al", 0.7836, 0.5139, 0.4361], ["Be", 0.9538, 0.5986, 0.151], ["O", 0.7782, 0.7861, 0.8597], ["Be", 0.7348, 0.9941, 0.3744], ["Be", 0.5092, 0.5278, 0.4467], ["O", 0.0096, 0.7475, 0.4376], ["Al", 0.5864, 0.3317, 0.3893], ["Al", 0.4919, 0.7313, 0.573], ["Al", 0.3979, 0.2716, 0.0133], ["O", 0.6744, 0.7704, 0.1573], ["Be", 0.3527, 0.7367, 0.3905], ["O", 0.8337, 0.547, 0.1662], ["O", 0.4708, 0.0183, 0.5557], ["Al", 0.9989, 0.2499, 0.1139], ["O", 0.5839, 0.2237, 0.4929], ["O", 0.4613, 0.6482, 0.3799], ["O", 0.8363, 0.4899, 0.5778], ["O", 0.3472, 0.2637, 0.5737], ["O", 0.8973, 0.1149, 0.9369], ["O", 0.0506, 0.5946, 0.6243], ["O", 0.5598, 0.1804, 0.7151], ["O", 0.1422, 0.181, 0.4489], ["Be", 0.5452, 0.7887, 0.0762], ["O", 0.7258, 0.6059, 0.7311], ["Al", 0.3643, 0.9219, 0.6018], ["Be", 0.8272, 0.8839, 0.9385], ["Al", 0.5138, 0.4837, 0.7091], ["O", 0.1315, 0.4881, 0.8192], ["O", 0.3631, 0.8007, 0.5045], ["Al", 0.685, 0.9292, 0.1416], ["Al", 0.6562, 0.2719, 0.9769], ["O", 0.591, 0.5419, 0.2053], ["O", 0.1007, 0.9658, 0.0732], ["O", 0.3233, 0.9497, 0.1381], ["O", 0.1069, 0.1756, 0.0298], ["O", 0.7109, 0.1639, 0.074], ["Al", 0.2621, 0.7379, 0.942], ["O", 0.4556, 0.8213, 0.6995], ["Be", 0.6876, 0.1709, 0.2033], ["O", 0.2872, 0.2756, 0.2565], ["O", 0.9916, 0.8596, 0.2129], ["Al", 0.8842, 0.2662, 0.8966], ["Be", 0.0769, 0.607, 0.7666], ["O", 0.7922, 0.9503, 0.046], ["O", 0.5162, 0.2336, 0.9268], ["Be", 0.7974, 0.4605, 0.0499], ["O", 0.9258, 0.1217, 0.1583], ["O", 0.9792, 0.2874, 0.7874], ["Al", 0.9888, 0.7336, 0.5791], ["O", 0.2927, 0.362, 0.952], ["O", 0.6772, 0.3995, 0.0578], ["Al", 0.4113, 0.9868, 0.0171], ["O", 0.01, 0.0939, 0.5997], ["O", 0.1564, 0.7245, 0.8303], ["O", 0.8032, 0.8742, 0.3784], ["Al", 0.4729, 0.8563, 0.847], ["Al", 0.1043, 0.9931, 0.678], ["O", 0.9518, 0.6786, 0.7971], ["O", 0.7456, 0.6524, 0.3727], ["Al", 0.0271, 0.0159, 0.2206], ["Be", 0.6865, 0.5667, 0.8484], ["O", 0.6412, 0.3997, 0.68], ["Be", 0.8092, 0.7118, 0.7295], ["O", 0.5383, 0.7462, 0.9408], ["Be", 0.6773, 0.2691, 0.7233], ["Be", 0.8275, 0.0871, 0.0539], ["O", 0.3499, 0.6085, 0.9191], ["Al", 0.8725, 0.668, 0.9227], ["Al", 0.933, 0.2247, 0.6484], ["Al", 0.9894, 0.4756, 0.5416], ["O", 0.4529, 0.4143, 0.3727], ["O", 0.1827, 0.7307, 0.0713], ["O", 0.7879, 0.5462, 0.9396], ["O", 0.1587, 0.0882, 0.2431], ["Be", 0.0982, 0.3595, 0.7788], ["O", 0.0523, 0.3178, 0.2448], ["O", 0.3417, 0.8661, 0.9254], ["O", 0.0054, 0.3249, 0.5708], ["Al", 0.0389, 0.8269, 0.8128], ["Al", 0.1689, 0.2239, 0.3112], ["O", 0.093, 0.9906, 0.8256], ["Al", 0.715, 0.6333, 0.2186], ["Be", 0.7361, 0.492, 0.658], ["O", 0.5562, 0.5398, 0.8462], ["O", 0.6452, 0.4641, 0.442], ["O", 0.2405, 0.9934, 0.6326], ["Be", 0.0499, 0.0903, 0.4715], ["O", 0.1896, 0.3059, 0.6983], ["Be", 0.6967, 0.1541, 0.544], ["O", 0.4674, 0.3492, 0.1324], ["O", 0.9661, 0.8726, 0.9378], ["O", 0.7362, 0.276, 0.8531], ["O", 0.4876, 0.0096, 0.8696], ["O", 0.2721, 0.7579, 0.2823], ["O", 0.6929, 0.0266, 0.4943], ["O", 0.6506, 0.2897, 0.2629], ["O", 0.4968, 0.577, 0.5855], ["Al", 0.2062, 0.6419, 0.1975], ["Al", 0.4587, 0.6168, 0.2308], ["Al", 0.0405, 0.8175, 0.0733], ["O", 0.3429, 0.1299, 0.0348], ["Al", 0.2227, 0.0743, 0.1098], ["O", 0.9079, 0.3476, 0.0274], ["O", 0.5443, 0.9325, 0.08], ["Be", 0.3178, 0.3286, 0.6843], ["O", 0.7814, 0.2097, 0.6345], ["O", 0.3251, 0.5372, 0.2042], ["O", 0.0745, 0.5705, 0.2245], ["O", 0.6979, 0.0402, 0.2552], ["O", 0.9581, 0.684, 0.0517], ["Al", 0.7472, 0.7737, 0.4727], ["Al", 0.0387, 0.0486, 0.9524], ["O", 0.8342, 0.7488, 0.5992], ["Be", 0.5884, 0.9554, 0.5263], ["Al", 0.4752, 0.1763, 0.5818], ["Be", 0.599, 0.3988, 0.1613], ["Al", 0.1644, 0.2998, 0.5454], ["Be", 0.3376, 0.8275, 0.1853]]}, "run_times": ["r²SCAN and HSE06 on the channel's crystal in our DFT code (8 atoms): 8 s on 16 vCPUs (Intel Xeon).", "melt, quench and vibrations of the glass with PET-MAD, 6 runs (131 atoms): 3,506 to 3,653 s each on 4 vCPUs (AMD EPYC).", "r²SCAN relaxation of the glass in our DFT code, 6 runs (131 atoms): 141 to 347 s each on 16 vCPUs (AMD EPYC, Intel Xeon).", "levels of the glass in our DFT code, once with HSE06 and twice with dielectric-dependent PBE0, 6 runs (131 atoms): 194 to 247 s each on 16 vCPUs (AMD EPYC, Intel Xeon).", "melt and quench of the insulator on the channel with PET-MAD, 10 runs (302 atoms): 880 to 2,530 s each on 16 vCPUs (AMD EPYC, Intel Xeon).", "r²SCAN relaxation of the stack in our DFT code, 10 runs (398 atoms): 113 to 286 s each on 16 vCPUs (AMD EPYC, Intel Xeon)."]}